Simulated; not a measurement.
{"formula": "Ti2Pt2GaSb", "space_group": "I-42d", "property": "Seebeck coefficient against doping and temperature", "of": {"carriers": "holes"}, "method": {"name": "Boltzmann equation at a constant relaxation time, on HSE06's bands with spin–orbit coupling", "program": "The DFT code and BoltzTraP2 26.3.1", "known_error": "In our tests on 16 doped crystals with gaps under 1 eV in r²SCAN, it missed 66 measured coefficients by 20 μV/K in the median, and nine in ten by under 70. Our tests had bands that were fitted to HSE06's levels at fewer k-points."}, "notes": ["In an intermetallic compound of a transition metal, HSE06 can make the gap far too wide.", "Each mass is that of one parabolic band with as many holes and the same conductivity or Seebeck coefficient. Those are of the holes alone, and count the undoped crystal's own among them.", "The values without an axis are for grains of all orientations side by side.", "While one sign of carrier conducts, the coefficient depends on how the relaxation time changes with energy, and not on its length. The second set of values has scattering in proportion to the density of states, which in doped crystals missed measurements by more, nearly always falling short, and sometimes had the wrong sign.", "The highest power factor is sought among the dopings of 10¹⁷ to 10²¹ per cm³ that give the coefficient the carriers' own sign, and leave the Fermi level within 0.5 eV of the gap.", "Doping only moves the Fermi level in the static crystal's bands, which is crude at 10²¹ per cm³. Phonon drag and polarons are left out, and whether the crystal can be so doped or so heated isn't calculated.", "The remaining notes are on the crystal's structure and ground state.", "In an intermetallic compound, boride, carbide or silicide of a transition metal, the gap in r²SCAN can be too wide as well as too narrow.", "With spin–orbit coupling a gap in r²SCAN is usually too narrow, so it needn't be nearer the real one than the gap without."], "caution": "Some of these results are doubtful; see the notes after them.", "structure": {"cell": {"a": 6.087, "c": 12.15}, "sites": [["Ti", "8c", 0, 0, 0.2438], ["Pt", "8d", 0.2412, 0.25, 0.125], ["Ga", "4a", 0, 0, 0], ["Sb", "4b", 0, 0, 0.5]], "relaxed_in": "r²SCAN", "starting_structure": "a calculated one from the Open Quantum Materials Database"}, "values": {"net_doping_per_cm3": [1e+18, 1e+19, 1e+20, 1e+21], "seebeck_coefficient_microvolt_per_K": {"300 K": [636, 438, 246, 87], "600 K": [723, 525, 328, 143], "900 K": [720, 571, 373, 181]}, "seebeck_coefficient_with_scattering_by_density_of_states_microvolt_per_K": {"300 K": [580, 383, 193, 41], "600 K": [665, 466, 270, 87], "900 K": [671, 515, 318, 127]}, "seebeck_coefficient_by_axis_microvolt_per_K": {"a": {"300 K": [636, 438, 246, 87], "600 K": [722, 524, 327, 142], "900 K": [712, 570, 373, 181]}, "c": {"300 K": [636, 438, 245, 88], "600 K": [725, 526, 330, 145], "900 K": [736, 571, 374, 181]}}, "conductivity_over_relaxation_time_1e18_per_ohm_m_s": {"300 K": [0.017, 0.17, 1.7, 15], "600 K": [0.014, 0.14, 1.4, 12], "900 K": [0.011, 0.11, 1.1, 9.5]}, "conductivity_over_relaxation_time_by_axis_1e18_per_ohm_m_s": {"a": {"300 K": [0.017, 0.17, 1.7, 15], "600 K": [0.014, 0.14, 1.4, 12], "900 K": [0.011, 0.11, 1.1, 9.5]}, "c": {"300 K": [0.017, 0.17, 1.6, 15], "600 K": [0.014, 0.14, 1.4, 12], "900 K": [0.011, 0.11, 1.1, 9.5]}}, "undoped_seebeck_coefficient_microvolt_per_K": {"600 K": -78, "900 K": -84}, "undoped_seebeck_coefficient_with_scattering_by_density_of_states_microvolt_per_K": {"600 K": -103, "900 K": -29}, "undoped_seebeck_coefficient_by_axis_microvolt_per_K": {"a": {"600 K": -138, "900 K": -157}, "c": {"600 K": null, "900 K": 106}}, "undoped_conductivity_over_relaxation_time_1e18_per_ohm_m_s": {"600 K": 2.6e-05, "900 K": 0.0036}, "undoped_conductivity_over_relaxation_time_by_axis_1e18_per_ohm_m_s": {"a": {"600 K": 2.8e-05, "900 K": 0.0039}, "c": {"600 K": 2.4e-05, "900 K": 0.003}}, "undoped_carriers_of_each_sign_per_cm3": {"600 K": 900000000000000.0, "900 K": 1.5e+17}, "fermi_level_below_the_valence_band_top_eV": {"300 K": [-0.12, -0.06, 0.0, 0.11], "600 K": [-0.31, -0.19, -0.07, 0.08], "900 K": [-0.52, -0.35, -0.17, 0.03]}, "conductivity_mass_in_electron_masses": {"300 K": [1.7, 1.7, 1.7, 1.9], "600 K": [2.0, 2.0, 2.0, 2.3], "900 K": [2.6, 2.6, 2.6, 3.0]}, "seebeck_mass_in_electron_masses": {"300 K": [3.0, 3.0, 3.0, 3.1], "600 K": [3.0, 3.0, 3.0, 2.9], "900 K": [2.8, 2.8, 2.8, 2.7]}, "highest_power_factor_over_relaxation_time_1e10_W_per_m_K2_s": {"300 K": 13, "600 K": 25, "900 K": 31}, "doping_at_that_power_factor_per_cm3": {"300 K": 4e+20, "600 K": 7e+20, "900 K": 1e+21}, "seebeck_coefficient_at_that_power_factor_microvolt_per_K": {"300 K": 140, "600 K": 172, "900 K": 184}, "gap_of_these_bands_eV": 1.34}, "ground_state": {"method": "r²SCAN", "program": "dft", "energy_above_hull_meV_per_atom": 0, "magnetic_order": "none"}, "notes_on_the_results": {"notes": ["HSE06's levels were calculated at every k-point. A rough fit to them, from r²SCAN's bands, served only to choose the first of those k-points.", "The bands have a gap of 1.34 eV, against a gap of 0.81 eV in r²SCAN with spin–orbit coupling.", "Within 0.3 eV of their top, the valence bands have maxima at Γ (one valley, shared by 2 bands) and at the zone-boundary point k = (0.5, 0.5, 0) (2 valleys, 0.28 eV lower). Here k is in the reciprocal axes of the conventional cell. Valleys with a barrier of under 15 meV between them count as one. Where two bands cross, the interpolation can make the crossing look like a valley.", "The sums count the calculated bands' states within 1.2 eV of the band edges, with BoltzTraP2's limit on the Fermi function's argument (fd._FD_XMAX) set to 60. For the second set, our script finds the mean squared velocity at each energy in bins of 0.005 meV, on up to eight randomly shifted k-meshes.", "BoltzTraP2 interpolated the bands from 113 k-points that symmetry leaves distinct, and misses further points near the edges by about 3 meV. As a check, the sums were repeated with those further points in the interpolation, with other random shifts. That changes the given tables of Seebeck coefficients and conductivities by 10% or less, with a coefficient's size taken as at least 86 μV/K and at most 500. Any that it changes by over 10%, or doesn't give, is null, as is an axis's coefficient wherever its conductivity is. So is any mass or power factor that rests on one, or itself changes by over 10%, or whose best doping isn't settled.", "The undoped crystal's own electrons and holes change the coefficient by 10 μV/K or more up to 10¹⁸ per cm³ at 900 K, and the second set's often at heavier doping and lower temperature too. Those values hang on the gap, and on giving electrons and holes the same relaxation time.", "The undoped values hang on the gap, and the coefficient above all on the assumption that electrons and holes have the same relaxation time. At 600 K they hold only for a perfect crystal, since a real one's defects can outnumber so few carriers. At 300 K so few carriers cross the gap that they aren't given."]}, "run_times": {"this_property": ["r²SCAN+SOC single point with band energies, 6 runs (12 atoms, 75 k-points): from 11 s (bands at 5 k-points) to 72 s (bands at 74 k-points) on 16 vCPUs, summing to 3.0 min.", "Gaussian-process model of a hybrid's correction to the bands, 5 runs: 1 to 7 s each on 4 vCPUs (Intel Xeon), summing to 15 s.", "HSE06+SOC single point with band energies, 5 runs (12 atoms, 16 k-points, light settings): from 2.3 min to 3.9 min (both of those: bands at 12 k-points) on 16 vCPUs, summing to 15 min.", "HSE06+SOC single point with band energies, 4 runs (12 atoms, 16 k-points, light settings): from 4.6 min (bands at 3 k-points) to 67 min (bands at 72 k-points) on 16 vCPUs (Intel Xeon), summing to 1.7 h.", "BoltzTraP2, band interpolation and Boltzmann transport, 2 runs (12 atoms, 36 bands): 34 s (145 irreducible k-points) and 40 s (113 irreducible k-points) on 4 vCPUs (Intel Xeon).", "BoltzTraP2, band interpolation and search for valleys (12 atoms, 36 bands, 113 irreducible k-points): 2 s on 4 vCPUs (Intel Xeon).", "Together these used 32 vCPU-hours."]}}